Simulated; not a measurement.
{"formula": "HoIr", "space_group": "Pm-3m", "property": "relaxed structure and ground state", "method": {"name": "revPBE+D3", "program": "our DFT code", "in_general": "The crystal is relaxed with density functional theory in our DFT code, a plane-wave PAW code, using revPBE+D3, with spin. That is revPBE, a GGA functional, with the D3(BJ) correction for dispersion forces. DFT starts from a learned potential's guess (PET-MAD or PET-OMat) where that lies near the starting structure, and from the starting structure too where the guess goes far. A few collinear magnetic orders are tried wherever a moment survives, and the relaxation keeps the starting symmetry unless such an order lowers it. All this is at 0 K, for perfectly ordered crystals, without zero-point energy, spin–orbit coupling or a Hubbard U.", "caveats": ["Holding 4f in the core can leave false steps in formation energy against La and Lu, which keep it in the valence. We haven't measured them in revPBE+D3. A frozen 4f shell overstates the lanthanides' contraction. In our r²SCAN tests against measured cells, insulators' volumes were typically 2% too large with Pr or Nd and 1 to 2% too small with Dy to Tm, against 0.5% too large with Y, La or Lu.", "Our PAW files hold the 4f electrons of Ho in the core, as those of a trivalent ion, so its 4f moments and levels are left out unless a method treats that shell by name."]}, "notes": ["Ho is calculated as trivalent, with its 4f electrons held in the core, so their moment and levels are left out. Its PAW file is pslibrary's, regenerated by Quantum ESPRESSO 7.5's atomic code with an added f projector that was set by agreement with VASP.", "Holding 4f in the core can leave false steps in formation energy against La and Lu, which keep it in the valence. We haven't measured them in revPBE+D3. A frozen 4f shell overstates the lanthanides' contraction. In our r²SCAN tests against measured cells, insulators' volumes were typically 2% too large with Pr or Nd and 1 to 2% too small with Dy to Tm, against 0.5% too large with Y, La or Lu."], "structure": {"cell": {"a": 3.36}, "sites": [["Ho", "1a", 0, 0, 0], ["Ir", "1b", 0.5, 0.5, 0.5]], "relaxed_in": "revPBE+D3", "starting_structure": "a measured one from the Crystallography Open Database", "before_relaxation": {"space_group": "Pm-3m", "cell": {"a": 3.383}, "sites": [["Ho", "1a", 0, 0, 0], ["Ir", "1b", 0.5, 0.5, 0.5]]}}, "values": {"volume_Å3_per_atom": 18.96, "density_g_per_cm3": 15.64, "formation_energy_eV_per_atom": -0.817, "band_gap_eV": 0.0, "magnetic_order_without_4f_moments": "none"}, "measured": ["Measured at an unlisted temperature: a = 3.383 Å (Acta Crystallographica 18, 837, 1965; COD 2310186). The relaxed volume is 2.0% smaller."], "notes_on_the_results": {"notes": ["Relaxed HoIr: space group Pm-3m, 2 atoms in the primitive cell, 18.96 Å³ per atom, 15.64 g/cm³", "Neighbours: Ho has 8 Ir at 2.91 Å and 6 Ho at 3.36 Å. Ir has 8 Ho at 2.91 Å and 6 Ir at 3.36 Å.", "Formation energy: −0.817 eV per atom, from hcp Ho (space group P6_3/mmc) and fcc Ir (space group Fm-3m).", "Magnetism: no moments. No lower state came from starting with parallel spins. The first, coarse run had moments, which died in the relaxation. Ho's 4f moment is left out, since its 4f electrons are held in the core.", "Band gap (revPBE+D3): none, so it is a metal. The density of states at the Fermi level, averaged over about 0.1 eV, is 0.42 per eV per atom."]}, "run_times": {"this_calculation": ["Our DFT code, revPBE+D3 single point, 4 runs (2 atoms): from 1 s (256 k-points, spin-polarised) to 2 s (1,458 k-points, spin-polarised, light settings) on 4 vCPUs (AMD EPYC), summing to 5 s.", "Our DFT code, revPBE+D3 relaxation, 3 runs (2 atoms): from 6 s (5,488 k-points, 4 steps) to 16 s (2,916 k-points, spin-polarised, 7 steps) on 4 vCPUs (AMD EPYC), summing to 38 s.", "Our DFT code, revPBE+D3 single point with band energies (2 atoms, 1,024 k-points, bands at 190 k-points): 2 s on 4 vCPUs (AMD EPYC).", "s-dftd3, D3 dispersion energies at several volumes (2 atoms): 1 s on 4 vCPUs (AMD EPYC).", "Together these used 3.1 vCPU-minutes."]}}